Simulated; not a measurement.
{"formula": "RbAuPuS3", "space_group": "Cmcm", "property": "orbital make-up of the electronic states", "method": {"name": "r²SCAN+rVV10, with Löwdin's projections of the states", "program": "our DFT code", "known_error": "In our tests on 61 crystals, our DFT code and VASP agreed within 0.05 eV on a centre and 1 point on a share nine times in ten, but another choice of orbitals often changes a share by 10 to 60% of itself, and typically moves a centre by 0.1 eV, or by 0.3 for an early metal's d and 0.7 for a metal's p."}, "notes": ["Our DFT code projects the states on free atoms' orbitals, made orthogonal by Löwdin's method, and our own script averages over energy, so counts and shares are approximate.", "A shell's centre is the mean energy of the middle 80% of its filled states, over all its element's atoms, and its marks are the means around their 10% and 90% points. Its count includes its share of the bonds, so a formally empty shell has one too.", "Energies are from the valence-band top, and states are counted down to −12 eV, or −17 for Rb 4p, Pu 6d and S 3p. A shell may have gaps between its marks, so its centre is a mean and needn't be a level. Weight in a distant band can pull a mark far out, and the centre too.", "In reality the 5f states of Pu are much changed by spin–orbit coupling and by correlation, which are left out, so their figures are only a rough guide.", "The shares of the highest filled and the lowest empty state are means over any states that are degenerate with them. Those within 0.3 eV can differ, since a flatter band nearby can outweigh that state.", "The rest of the states lies in shells that aren't named, such as most elements' outer s, or in no orbital, as between the atoms. Most metals' empty p shells aren't projected on, so their neighbours' counts and shares take in part of that weight.", "The d shell of Pu is wide enough to take in part of the neighbours' states, so its weight in the filled states can be too high.", "These states are calculated without spin–orbit coupling, which would split Au 5d and Rb 4p.", "The remaining notes are on the crystal's structure and ground state.", "A partly filled 5f shell has several states in r²SCAN, and a calculation can end in one that is up to 0.1 eV per atom above the lowest, with another gap and another ranking of the magnetic orders.", "r²SCAN puts the filled 5f levels of plutonium too high and the empty ones too low, so the real gap may be much wider than r²SCAN's.", "r²SCAN+rVV10 can choose the wrong magnetic order, or give one to a crystal that really has none."], "caution": "The crystal's structure or ground state is in some doubt; see the notes after the results.", "values": {"filled_shells": {"Rb 4p": {"electrons_per_atom": 6.0, "centre_eV": -10.78, "lower_mark_eV": -10.9, "upper_mark_eV": -10.7}, "Au 5d": {"electrons_per_atom": 9.5, "centre_eV": -3.89, "lower_mark_eV": -5.1, "upper_mark_eV": -1.3}, "Pu 6d": {"electrons_per_atom": 2.5, "centre_eV": null, "lower_mark_eV": null, "upper_mark_eV": -1.5}, "Pu 5f": {"electrons_per_atom": 5.1, "centre_eV": -1.4, "lower_mark_eV": -2.5, "upper_mark_eV": -0.5}, "S 3p": {"electrons_per_atom": 4.6, "centre_eV": -2.72, "lower_mark_eV": -5.0, "upper_mark_eV": -0.8}}, "shares_within_0.3_eV_of_the_valence_band_top_percent": {"Pu 5f": 66, "S 3p": 23, "Au 5d": 7, "Pu 6d": 2, "the rest": 3}, "shares_within_0.3_eV_of_the_conduction_band_bottom_percent": {"Pu 5f": 87, "S 3p": 8, "Au 5d": 2, "Pu 6d": 1, "the rest": 2}, "shares_of_the_highest_filled_state_percent": {"Pu 5f": 75, "S 3p": 17, "Au 5d": 7, "the rest": 1}, "shares_of_the_lowest_empty_state_percent": {"Pu 5f": 98, "Au 5d": 1, "the rest": 1}}, "structure": {"cell": {"a": 4.09, "b": 14.435, "c": 10.345}, "sites": [["Rb", "4c", 0, 0.2622, 0.25], ["Au", "4c", 0, 0.5609, 0.25], ["Pu", "4a", 0, 0, 0], ["S", "4c", 0, 0.9438, 0.25], ["S", "8f", 0, 0.3775, 0.536]], "relaxed_in": "r²SCAN+rVV10", "starting_structure": "a calculated one from the Alexandria database"}, "ground_state": {"method": "r²SCAN+rVV10", "program": "our DFT code", "energy_above_hull_meV_per_atom": 0, "magnetic_order": "antiferromagnetic", "kind_of_order_is_decided_in_this_method": false}, "notes_on_the_results": {"notes": ["Part of Pu 6d lies far down, among the s bands, which pull its lower mark down to −12.8 eV, and can pull its centre too, which comes out at −4.98 eV, so neither is given as a value.", "The highest energy at which Rb 4p holds most of the states is −10.64 eV, and the next band begins 4.80 eV above that.", "The remaining notes are on the crystal's structure and ground state.", "The ground state's moments on plutonium are the spins alone, without the orbital moments that spin–orbit coupling brings. The real moments on plutonium, and their order, may be quite different, or they may vanish.", "The magnetic order is undecided, since the lowest states are too close to rank with confidence."]}, "run_times": {"this_property": ["Our DFT code, r²SCAN+rVV10 single point with density of states (24 atoms, 63 k-points, 336-point k-mesh for the density of states, spin-polarised): 5.0 min on 16 vCPUs (Intel Xeon)."]}}